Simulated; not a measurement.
{"formula": "LaScO2S", "space_group": "P4mm", "property": "Seebeck coefficient against doping and temperature", "of": {"carriers": "holes"}, "method": {"name": "Boltzmann equation at a constant relaxation time, on HSE06's bands with spin–orbit coupling, as our own script fitted them to its levels and r²SCAN's", "program": "The DFT code and BoltzTraP2 26.3.1", "known_error": "In our only tests with gaps over 1 eV in r²SCAN, on three oxides and TiCoSb, whose gaps reach 2.2 eV, it fell short of all 14 measured coefficients, typically by a third."}, "notes": ["BoltzTraP2 interpolated the bands from 145 k-points that symmetry leaves distinct, and misses further points near the edges by about 1 meV.", "Each mass is that of one parabolic band with as many holes and the same conductivity or Seebeck coefficient.", "The values without an axis are for grains of all orientations side by side.", "While one sign of carrier conducts, the coefficient depends on how the relaxation time changes with energy, and not on its length. The second set of values has scattering in proportion to the density of states, which in doped crystals missed measurements by more, nearly always falling short, and sometimes had the wrong sign.", "Doping only moves the Fermi level in the static crystal's bands, which is crude at 10²¹ per cm³. Phonon drag and polarons are left out, and whether the crystal can be so doped or so heated isn't calculated.", "The remaining notes are on the crystal's structure and ground state.", "The gap in r²SCAN is typically 20 to 30% too narrow, by our tests."], "structure": {"cell": {"a": 3.963, "c": 5.85}, "sites": [["La", "1a", 0, 0, 0], ["Sc", "1b", 0.5, 0.5, 0.35], ["O", "2c", 0.5, 0, 0.2405], ["S", "1b", 0.5, 0.5, 0.7776]], "relaxed_in": "r²SCAN", "starting_structure": "a calculated one from the Alexandria database"}, "values": {"net_doping_per_cm3": [1e+18, 1e+19, 1e+20, 1e+21], "seebeck_coefficient_microvolt_per_K": {"300 K": [520, 325, 154, 69], "600 K": [648, 451, 264, 122], "900 K": [722, 525, 331, 160]}, "seebeck_coefficient_with_scattering_by_density_of_states_microvolt_per_K": {"300 K": [450, 256, 88, 29], "600 K": [554, 357, 171, 58], "900 K": [625, 428, 236, 89]}, "seebeck_coefficient_by_axis_microvolt_per_K": {"a": {"300 K": [521, 325, 155, 71], "600 K": [651, 454, 268, 125], "900 K": [726, 529, 335, 164]}, "c": {"300 K": [520, 324, 146, 40], "600 K": [618, 421, 230, 75], "900 K": [674, 476, 282, 106]}}, "conductivity_over_relaxation_time_1e18_per_ohm_m_s": {"300 K": [0.025, 0.25, 2.3, 18], "600 K": [0.021, 0.21, 2.0, 18], "900 K": [0.019, 0.19, 1.8, 17]}, "conductivity_over_relaxation_time_by_axis_1e18_per_ohm_m_s": {"a": {"300 K": [0.034, 0.34, 3.1, 25], "600 K": [0.029, 0.29, 2.8, 25], "900 K": [0.026, 0.26, 2.5, 23]}, "c": {"300 K": [0.0078, 0.077, 0.71, 3.9], "600 K": [0.0058, 0.058, 0.54, 3.4], "900 K": [0.0042, 0.042, 0.4, 2.8]}}, "fermi_level_below_the_valence_band_top_eV": {"300 K": [-0.09, -0.03, 0.05, 0.2], "600 K": [-0.25, -0.13, 0.0, 0.18], "900 K": [-0.44, -0.26, -0.07, 0.15]}, "conductivity_mass_in_electron_masses": {"300 K": [1.1, 1.1, 1.2, 1.6], "600 K": [1.3, 1.3, 1.4, 1.6], "900 K": [1.5, 1.5, 1.5, 1.7]}, "seebeck_mass_in_electron_masses": {"300 K": [1.2, 1.2, 1.4, 2.4], "600 K": [1.7, 1.7, 1.8, 2.3], "900 K": [2.0, 2.0, 2.0, 2.2]}, "highest_power_factor_over_relaxation_time_1e10_W_per_m_K2_s": {"300 K": 8.6, "600 K": 26, "900 K": 43}, "doping_at_that_power_factor_per_cm3": {"300 K": 1e+21, "600 K": 1e+21, "900 K": 1e+21}, "seebeck_coefficient_at_that_power_factor_microvolt_per_K": {"300 K": 69, "600 K": 122, "900 K": 160}, "with_a_coefficient_of_at_least_100_microvolt_per_K": {"highest_power_factor_over_relaxation_time_1e10_W_per_m_K2_s": {"300 K": 6.8}, "doping_at_that_power_factor_per_cm3": {"300 K": 3e+20}, "seebeck_coefficient_at_that_power_factor_microvolt_per_K": {"300 K": 101}}, "gap_of_these_bands_eV": 4.29}, "ground_state": {"method": "r²SCAN", "program": "dft", "energy_above_hull_meV_per_atom": 29, "magnetic_order": "none"}, "notes_on_the_results": {"notes": ["The bands are r²SCAN's, corrected by a fit to HSE06's own levels at 63 k-points. Near the edges the fit misses a point that is left out of it by about 4 meV, on average.", "The bands have a gap of 4.29 eV, against a gap of 3.46 eV in r²SCAN with spin–orbit coupling. HSE06 places f bands only roughly, so these results would be unreliable if the narrow f bands of La lay near a band edge, which this calculation doesn't tell.", "Within 0.3 eV of their top, the valence bands have maxima at Z (one valley) and at Z (one valley, 0.14 eV lower). Valleys with a barrier of under 15 meV between them count as one.", "The highest power factor is sought among the dopings of 10¹⁷ to 10²¹ per cm³ that give the coefficient the carriers' own sign, and leave the Fermi level within 0.5 eV of the gap. At 300, 600 and 900 K it is still rising at one of those limits. At 300 K its coefficient is under 100 μV/K in size, so the carriers' own conduction of heat would leave a poor thermoelectric."]}, "run_times": {"this_property": ["r²SCAN+SOC single point with band energies, 5 runs (5 atoms, 96 k-points): from 7 s (bands at 5 k-points) to 33 s (bands at 50 k-points) on 4 vCPUs (Intel Xeon), summing to 96 s.", "r²SCAN+SOC single point with band energies (5 atoms, 96 k-points, bands at 103 k-points): 13 s on 16 vCPUs (Intel Xeon).", "Gaussian-process model of a hybrid's correction to the bands, 3 runs: 1 to 2 s each on 4 vCPUs (Intel Xeon), summing to 5 s.", "HSE06+SOC single point with band energies, 2 runs (5 atoms, 64 k-points, light settings): 38 s (bands at 20 k-points) and 85 s (bands at 28 k-points) on 16 vCPUs (Intel Xeon).", "BoltzTraP2, band interpolation and Boltzmann transport (5 atoms, 12 bands, 145 irreducible k-points): 8 s on 4 vCPUs (Intel Xeon).", "BoltzTraP2, band interpolation and search for valleys (5 atoms, 12 bands, 145 irreducible k-points): 3 s on 4 vCPUs (Intel Xeon).", "Together these used 44 vCPU-minutes."]}}